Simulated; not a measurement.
{"formula": "La2Cu2O2TeS", "space_group": "P4mm", "property": "point defect", "of": {"defect": "Cu vacancy"}, "method": {"name": "r²SCAN supercell at one k-point, searched from several starting structures in PBEsol, corrected for its size, and set against HSE06's band edges", "program": "VASP 6.6.1, with our DFT code for the band edges and the permittivity, and pydefect 0.10.1 for the correction"}, "notes": ["Charges from +1 to −1 were calculated, in a supercell of 64 atoms whose images lie 11.5 Å apart. There, at one mean-value k-point, away from Γ, VASP relaxed five defect structures with PBEsol, and then, with r²SCAN, the best at each charge that the defect held. A relaxation stops, often at its first step in the second functional, once it is predicted to gain under 4 meV more in the first or 8 meV in the second, and that gain is counted. One that runs out of steps may have up to 50 meV left. The size correction (after Kumagai and Oba) uses a static permittivity of 17 to 23 by axis.", "The remaining notes are on the crystal's structure and ground state.", "r²SCAN puts Cu's and Ag's filled d levels too high, so such a compound's gap is typically 0.6 to 1.1 eV too narrow, and can close.", "With spin–orbit coupling a gap in r²SCAN is usually too narrow, so it needn't be nearer the real one than the gap without."], "caution": "Some of these results are doubtful; see the notes after them.", "structure": {"cell": {"a": 4.075, "c": 9.011}, "sites": [["La", "1a", 0, 0, 0], ["La", "1b", 0.5, 0.5, 0.2725], ["Cu", "2c", 0.5, 0, 0.6798], ["O", "2c", 0.5, 0, 0.1371], ["Te", "1a", 0, 0, 0.488], ["S", "1b", 0.5, 0.5, 0.8194]], "relaxed_in": "r²SCAN", "starting_structure": "a calculated one from the Open Quantum Materials Database"}, "values": {"host_band_gap_eV": 2.3, "stable_charges": [0, -1], "transition_levels": [{"charges": "0/-1", "above_valence_band_eV": 0.03, "below_conduction_band_eV": 2.27, "kind": "shallow acceptor"}], "formation_energy_with_fermi_level_at_valence_band_top_eV": {"0": 0.49, "-1": 0.52}, "formation_energy_with_fermi_level_in_mid_gap_eV": -0.64, "growth_for_these_energies": {"favours_the_defect": "most", "chemical_potentials_from_elements_at_0_K_eV": {"Cu": 0.0}, "in_equilibrium_with": ["the phases into which the crystal would decompose, in its place", "elemental Cu"]}}, "ground_state": {"method": "r²SCAN", "program": "our DFT code", "energy_above_hull_meV_per_atom": 25, "magnetic_order": "none"}, "notes_on_the_results": {"notes": ["Aligned by the mean electrostatic potential, HSE06's valence-band top lies 0.49 eV below r²SCAN's, and its conduction-band bottom 0.20 eV above r²SCAN's, whose gap is 1.62 eV with the supercell's settings. These values leave out spin–orbit coupling, which narrows the ground state's gap by 0.13 eV. Unless it is said below, a deep level stays put while those edges move, so its depth changes by that edge's shift.", "The level (0/−1) is shallow: no deeper state of its hole was found by a search that began in PBEsol, and a hydrogen-like model with a calculated band mass of 0.91 free-electron masses binds it by roughly 0.029 eV.", "At a charge of −1, its 2 nearest S (at first 2.39 Å away) move about 0.1 Å outwards, its 2 nearest Te (at first 2.67 Å away) move about 0.1 Å inwards, and its 4 nearest Cu (at first 2.88 Å away) move by under 0.05 Å on average.", "These energies put the crystal 25 meV per atom above its competing phases of other formulas, which is within the functional's error, so it is taken as level with them, which narrows the chemical potentials' range or fixes them.", "Much of the conduction-band bottom lies on La, whose 4f levels r²SCAN misplaces, so the defect's levels are less sure than usual.", "O₂ is taken as no richer than at 1000 K and 1 bar, and all else is at 0 K. With the Fermi level less than 1.79 eV below the conduction-band bottom its energy is below zero, so it would form until it had pushed the Fermi level back."], "on_the_method": {"known_error": "This sort of defect wasn't checked systematically, but donors' levels deeper than 0.1 eV were 0.4 eV from measured ones on average, and anion vacancies' 0.6 eV; formation energies were 0.5 eV off for Schottky and Frenkel pairs, nearly all in halides, and a like calculation of neutral oxygen vacancies was 0.8 eV off."}}, "run_times": {"this_property": ["Our DFT code, r²SCAN single point (8 atoms, 64 k-points): 10 s on 4 vCPUs (AMD EPYC).", "Our DFT code, HSE06 single point with band energies (8 atoms, 64 k-points, bands at 1 k-point): 45 s on 16 vCPUs (AMD EPYC).", "Our DFT code, r²SCAN single point with band energies (8 atoms, 128 k-points, bands at 4 k-points): 12 s on 4 vCPUs (AMD EPYC).", "Our DFT code, r²SCAN DFPT Γ-point phonons, permittivity and Born charges with their ground state (8 atoms, 100 k-points, 324-point k-mesh for the density and further k-points of its own for the field's response): 37 s on 16 vCPUs (AMD EPYC).", "pydefect, finite-size charge corrections, 5 runs: 2 to 3 s each on 4 vCPUs, summing to 11 s.", "Its runs, timed or not, include those on the perfect crystal, and any on an element, but not those behind its hull of competing phases."]}}